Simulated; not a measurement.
{"formula": "InGaP2", "space_group": "I-42d", "property": "infrared spectrum", "method": {"name": "r²SCAN, from the harmonic vibrations at Γ and the Born charges", "program": "dft", "known_error": "In our tests of r²SCAN on 200 measured infrared and Raman lines of 41 crystals, half of the frequencies were within 1.6% and nine in ten within 7%, soft ones worst, but no intensity was compared with a measurement."}, "notes": ["By symmetry, the optical modes are A1 + 3B1, seen in Raman spectra alone; 3B2 + 6E, seen in both Raman and infrared spectra; and 2A2, seen in neither.", "The lines are at their harmonic, transverse frequencies. Stability away from Γ wasn't calculated. Only some are described one by one, mostly the strongest. Intensities are areas, averaged over directions and for a mole of the formula as it's written. A relative one has the largest as 100. Brackets give the direction of the field that is absorbed. Only the main shares of the kinetic energy are given. A line with no motion named may still stretch bonds.", "The remaining notes are on the crystal's structure and ground state.", "The gap in r²SCAN is typically 20 to 30% too narrow, by our tests."], "caution": "Some of these results are doubtful; see the notes after them.", "values": {"infrared_active_lines": 9, "strongest_line_cm-1": 331, "its_intensity_km_per_mol": 507, "total_intensity_km_per_mol": 1460, "highest_polar_longitudinal_frequency_cm-1": 385, "lines": [{"frequency_cm-1": 82, "symmetry": "E (⊥ c)", "relative_intensity": 0, "raman_active": true, "kinetic_energy": "In 71%"}, {"frequency_cm-1": 317, "symmetry": "E (⊥ c)", "relative_intensity": 70, "raman_active": true, "kinetic_energy": "P 83%"}, {"frequency_cm-1": 318, "symmetry": "B2 (∥ c)", "relative_intensity": 80, "raman_active": true, "kinetic_energy": "P 78%"}, {"frequency_cm-1": 331, "symmetry": "E (⊥ c)", "relative_intensity": 100, "raman_active": true, "kinetic_energy": "P 77%, Ga 17%", "motion": "stretches Ga–P"}, {"frequency_cm-1": 351, "symmetry": "E (⊥ c)", "relative_intensity": 20, "raman_active": true, "kinetic_energy": "P 83%, Ga 17%", "motion": "stretches Ga–P"}, {"frequency_cm-1": 372, "symmetry": "B2 (∥ c)", "relative_intensity": 16, "raman_active": true, "kinetic_energy": "P 84%", "motion": "stretches Ga–P"}], "all_absorbing_lines_cm-1": [82, 101, 125, 188, 317, 318, 331, 351, 372], "their_relative_intensities": [0, 0, 1, 1, 70, 80, 100, 20, 16]}, "measured": ["Measured on Ga0.5In0.5P (R3m): zone-centre LO phonon 360 cm⁻¹ (film, InP-like LO mode, spontaneously ordered alloy, approximate, Raman scattering).", "Measured on Ga0.5In0.5P (R3m): zone-centre LO phonon 380 cm⁻¹ (film, GaP-like LO mode, spontaneously ordered alloy, approximate, Raman scattering)."], "structure": {"cell": {"a": 5.691, "c": 11.277}, "sites": [["In", "4a", 0, 0, 0], ["Ga", "4b", 0, 0, 0.5], ["P", "8d", 0.2771, 0.25, 0.125]], "relaxed_in": "r²SCAN", "starting_structure": "a calculated one from the Alexandria database"}, "ground_state": {"method": "r²SCAN", "program": "dft", "energy_above_hull_meV_per_atom": 12, "magnetic_order": "none"}, "notes_on_the_results": {"notes": ["The second strongest line, at 318 cm⁻¹, is 80% as strong as the strongest, so a small error could make them change places.", "The Born charges, as means over directions and each element's atoms, are 2.50 for In, 2.28 for Ga and −2.39 for P.", "The remaining notes are on the crystal's structure and ground state.", "Learned potentials relaxed some other structures of this formula and put them higher, and DFT didn't calculate them, so one may still be lower."]}, "run_times": {"this_property": ["r²SCAN DFPT Γ-point phonons, permittivity and Born charges with their ground state (8 atoms, 75 k-points, 1,440-point k-mesh for the field's response in a reduced basis): 3.7 min on 16 vCPUs (AMD EPYC)."]}}